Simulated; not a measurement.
{"formula": "SrCoZnP", "space_group": "P4/nmm", "property": "Bader charges", "method": {"name": "r²SCAN+rVV10, with Bader's analysis of the density", "program": "our DFT code", "known_error": "In our tests on over 100 crystals, our DFT code's and VASP's mean charges of an element differed by 0.01 e in the median, and by about 0.3 e at most, in perchlorates, where our DFT code's match a calculation with all the electrons."}, "notes": ["A Bader charge is not an oxidation state: in a salt it's usually smaller, and in an alloy it also counts how the atoms share the space.", "Our own script averages the atoms' charges, and gives any maximum of the density on a bond between two like atoms of a non-metal or metalloid to those atoms.", "Electrons between the atoms, as in an electride, count as an atom's unless the density has a maximum there.", "The remaining notes are on the crystal's structure and ground state.", "r²SCAN puts the magnetic metals Cr, Fe and Co too low in energy beside many of their compounds, so one that has been made can seem unstable, most of all where that element is among its competing phases.", "r²SCAN+rVV10 can give a metal moments that are too large, or that the real one lacks, and can choose the wrong order."], "caution": "The crystal's structure or ground state is in some doubt; see the notes after the results.", "structure": {"origin_choice": 2, "cell": {"a": 3.767, "c": 11.125}, "sites": [["Sr", "2c", 0.25, 0.25, 0.2434], ["Co", "2a", 0.75, 0.25, 0], ["Zn", "2b", 0.75, 0.25, 0.5], ["P", "2c", 0.25, 0.25, 0.8978]], "relaxed_in": "r²SCAN+rVV10", "starting_structure": "a calculated one from the Alexandria database"}, "values": {"mean_charges_e": {"Sr": 1.33, "Co": 0.08, "Zn": -0.44, "P": -0.97}, "mean_basin_volumes_Å3": {"Sr": 19.9, "Co": 11.6, "Zn": 25.7, "P": 21.7}}, "ground_state": {"method": "r²SCAN+rVV10", "program": "our DFT code", "energy_above_hull_meV_per_atom": 142, "magnetic_order": "ferromagnetic", "kind_of_order_is_decided_in_this_method": false}, "notes_on_the_results": {"notes": ["The remaining notes are on the crystal's structure and ground state.", "The magnetic order is undecided, since the lowest states are too close to rank with confidence."]}, "run_times": {"this_property": ["Our DFT code, r²SCAN+rVV10 single point with Bader charges (8 atoms, 1,024 k-points, spin-polarised): 35 s on 16 vCPUs (AMD EPYC)."]}}